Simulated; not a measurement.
{"formula": "LuVO4", "space_group": "I4_1/a", "property": "point defect", "of": {"defect": "Mo on V's site"}, "method": {"name": "r²SCAN supercell at one k-point, searched from several starting structures in PBEsol, relaxed in VASP, given its energies by single points in our DFT code, corrected for its size, and set against HSE06's band edges", "program": "VASP 6.6.1 for the supercells' structures, with our DFT code for their energies, our DFT code for the band edges and the permittivity, and pydefect 0.10.1 for the correction", "known_error": "Twenty donors' levels were 0.15 eV from measured ones on average, but the seven deeper than 0.1 eV were 0.4 off and the worst 1.4; formation energies were 0.5 eV off for Schottky and Frenkel pairs, nearly all in halides, and a like calculation of neutral oxygen vacancies was 0.8 eV off. All those tests but the oxygen vacancies' had VASP's energies for the supercells, and not our DFT code's. The cells weren't relaxed again in our DFT code, which would usually change the energies only slightly. A capture's relaxation and emission peak are more sensitive to that."}, "notes": ["Charges from +1 to −1 were calculated, in a supercell of 60 atoms whose images lie 9.6 Å apart. There, at one mean-value k-point, away from Γ, VASP relaxed seven defect structures with PBEsol, and then, with r²SCAN, the best at each charge that the defect held. A relaxation stops, often at its first step in the second functional, once it is predicted to gain under 4 meV more in the first or 8 meV in the second, and that gain is counted. One that runs out of steps may have up to 50 meV left. The size correction (after Kumagai and Oba) uses a static permittivity of 12.2 to 17.7 by axis.", "Only the nearest neighbours are listed, so longer bonds may be left out. In such a compound of V, HSE06's gap may be too wide as well as too narrow, and the levels' depths err with it. The edges' error also passes into the formation energies of charged states, and of those with a shallow or localised carrier.", "The remaining notes are on the crystal's structure and ground state.", "A real form can lie above another if it is made at high pressure or temperature. DFT can also misrank two forms, as r²SCAN puts rutile above anatase, and hcp Co above bcc.", "In our tests on thirteen oxides of pentavalent V, the gap in r²SCAN was from 13% narrower than the measured one to 30% wider, and more often wider."], "caution": "Some of these results are doubtful; see the notes after them.", "values": {"host_band_gap_eV": 4.17, "stable_charges": [1, 0], "further_charges_may_be_stable": true, "transition_levels": [{"charges": "+1/0", "above_valence_band_eV": 3.23, "below_conduction_band_eV": 0.95, "kind": "electron localised at the defect"}], "formation_energy_with_fermi_level_at_valence_band_top_eV": {"+1": -3.22, "0": 0.01}, "formation_energy_with_fermi_level_in_mid_gap_eV": -1.13, "growth_for_these_energies": {"favours_the_defect": "most", "chemical_potentials_from_elements_at_0_K_eV": {"Mo": -1.49, "V": -3.46}, "in_equilibrium_with": ["solid MoO₂ from the Materials Project", "solid Lu₂MoO₆ from the Materials Project"]}, "unpaired_electrons": {"+1": 0, "0": 1}, "capture_of_a_carrier": {"charge_before": 0, "captures": "hole", "zero_phonon_line_eV": 3.23, "relaxation_energy_eV": 0.8, "mean_phonon_energy_meV": 87, "huang_rhys_factor": 9.1, "classical_barrier_to_nonradiative_capture_eV": 1.86, "emission_peak_if_radiative_eV": 2.43, "emission_width_at_300_K_eV": 0.64}}, "structure": {"origin_choice": 2, "cell": {"a": 4.97, "c": 10.991}, "sites": [["Lu", "4a", 0, 0.25, 0.125], ["V", "4b", 0, 0.25, 0.625], ["O", "16f", 0.1502, 0.006, 0.2938]], "relaxed_in": "r²SCAN", "starting_structure": "a calculated one from the Materials Project"}, "ground_state": {"method": "r²SCAN", "program": "our DFT code", "energy_above_hull_meV_per_atom": 21, "magnetic_order": "none"}, "notes_on_the_results": {"notes": ["Aligned by the mean electrostatic potential, HSE06's valence-band top lies 0.71 eV below r²SCAN's, and its conduction-band bottom 0.56 eV above r²SCAN's, whose gap is 2.91 eV with the supercell's settings. Unless it is said below, a deep level stays put while those edges move, so its depth changes by that edge's shift.", "The formation energies and levels are from single points in our DFT code with r²SCAN, at the same k-point, on the structures that VASP relaxed: the perfect cell's and the defect's at charges of +1 and 0, and also as the trapped electron distorts it. The elements' energies are our DFT code's too, as the chemical potentials are. The structures, the spins, the orbitals that decide which states count and the relaxation that follows a capture are VASP's. So are r²SCAN's own gap and band edges above, and the energy by which the perfect crystal traps a carrier, which therefore compares only roughly with the energies here.", "At the level (+1/0) the electron is localised on a single Mo (one with 8 O neighbours). Its energy is taken from the orbital that it fills, in the distorted cell with that orbital empty, since r²SCAN would spread it out, and moves with the conduction-band bottom from r²SCAN to HSE06. It isn't known whether the defect can turn negative, since no starting structure put a second electron into the first one's distortion.", "At a charge of +1, it has 4 O at 1.77 Å, where V had 4 O at 1.72 Å. At a charge of 0 the defect has the localised electron. 67% of its orbital is on one Mo. The Mo's 8 bonds to O, of 1.77 to 2.75 Å, lengthen by between 0.00 and 0.06 Å.", "At a charge of 0 the defect can capture a hole from the valence-band top, which frees 3.23 eV. The atoms then move, by 1.3 amu^½ Å in mass-weighted distance, and give 0.80 eV to phonons, so the emission peaks at 2.43 eV. Of that relaxation, 0.34 eV is the correction for the cell's size, mostly for the ions' polarisation beyond it. The motion and its forces are only those within the cell. By the forces that set off that motion, the phonons' mean energy is 87 meV, and so the Huang–Rhys factor is 9.1. That makes the band 0.62 eV wide at half its height in the cold, and 0.64 eV at 300 K. The two states' parabolas cross 1.9 eV up, which is the classical barrier to capture without light. Any error in HSE06's gap passes into these energies. Stiff modes rule the phonons' mean energy, so the Huang–Rhys factor is a lower bound. This isn't the light of a transition within Mo's own d or f shells, which wasn't calculated. The hole is taken from its band's edge, though by this method it first traps itself in this crystal, by 0.23 eV, which would lower the zero-phonon line by as much. In our tests in GaN, this method's emission peaks were 0.15 to 0.9 eV too low.", "Where Mo has a partly filled d or f shell, its levels are less sure, since r²SCAN misplaces such a shell. At a charge of −1 the extra electrons spread widely from each of the search's usual starting structures that settled in PBEsol, whose conduction band lies too low. So two distorted starting structures were relaxed again at a k-point where that band lies 0.11 eV higher. None gave a settled structure with those electrons localised in the gap. A DX centre isn't ruled out.", "By this method an electron also traps itself in the perfect crystal, by 0.50 eV, so no more than the rest of its depth binds it to the defect.", "O₂ is taken as no richer than at 1000 K and 1 bar, and all else is at 0 K. With the Fermi level less than 3.22 eV above the valence-band top its energy is below zero, so it would form until it had pushed the Fermi level back.", "The remaining notes are on the crystal's structure and ground state.", "The crystal's relaxation began in space group C2/c with 12 atoms in the primitive cell, and ended within 0.03 Å of the higher symmetry of space group I4_1/a.", "The crystal lies 21 meV per atom above another structure of this formula, a measured one (COD 9013518) in space group I4_1/amd."]}, "run_times": {"this_property": ["Our DFT code, r²SCAN single point, 5 runs: from 6 s (12 atoms, 75 k-points) to 34 s (60 atoms, 1 k-point, spin-polarised) on 4 vCPUs, summing to 1.7 min.", "Our DFT code, HSE06 single point with band energies (12 atoms, 75 k-points, bands at 2 k-points): 39 s on 16 vCPUs (AMD EPYC).", "Our DFT code, r²SCAN single point with band energies, 2 runs (12 atoms, 128 k-points): 9 s (bands at 4 k-points) and 10 s (bands at 15 k-points) on 4 vCPUs.", "Our DFT code, r²SCAN DFPT Γ-point phonons, permittivity and Born charges with their ground state (12 atoms, 128 k-points, further k-points of its own for the field's response): 24 s on 16 vCPUs (AMD EPYC).", "pydefect, finite-size charge corrections, 13 runs: 2 to 3 s each on 4 vCPUs, summing to 27 s.", "Its runs, timed or not, include those on the perfect crystal, and any on an element, but not those behind its hull of competing phases."]}}